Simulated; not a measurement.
{"title": "Selective deposition: binding and first reactions of Y(MeCp)₃ [tris(methylcyclopentadienyl)yttrium] on amorphous Si₃N₄ with 4.3 NH₂ and 4.3 NH per nm²", "notation": "A star marks what is bound to the surface. MeCp is methylcyclopentadienyl.", "series": [{"series": "Selective deposition: Y(MeCp)₃ [tris(methylcyclopentadienyl)yttrium] on each surface", "what_changes": "the surface"}, {"series": "Selective deposition: each precursor on amorphous Si₃N₄ with 4.3 NH₂ and 4.3 NH per nm²", "what_changes": "the precursor"}], "method": {"slab": "The slab was cut from a glass that learned NEP potentials quenched from the melt, and that r²SCAN+rVV10 relaxed to zero stress. Its lower part is held, and the cut bonds there are capped with H. The learned PET-MAD-S 1.6 annealed both the glass and the slab's top, and r²SCAN+rVV10 then chose among several forms. For this record DFT relaxed all but the 39 held atoms of the slab's 105 (Si₃₁N₄₆H₂₈), in a periodic cell of 10.73 by 10.87 Å at 87° (1.16 nm²) that is 32.5 Å high.", "dft": "Plane-wave PAW DFT, with a cutoff of 510 eV (around which the plane waves fade out), the Γ point alone, Gaussian smearing of 0.01 eV and a dipole correction. Each gas is one molecule in a box, at the same cutoff. Structures were converged on r²SCAN+rVV10's own forces, to 0.03 eV/Å unless a doubt says otherwise, by our optimiser, in which a learned potential only chooses the next point. Each energy is then a single point with a search for lower electronic states, magnetic ones included. The values in HSE06-D3(BJ), optB88-vdW, rev-vdW-DF2 and ωB97M-V are such single points on r²SCAN+rVV10's structures, and not those methods' own minima or saddles.", "search_for_poses": "Poses of the whole molecule were proposed by the learned potential PET-MAD-S 1.6.0 and another learned potential, from 240 starts and by brief heating. DFT relaxed 6 of the lowest. The bound state is the lowest that stayed whole, of those and of the reactions' own starts, and a lower one may exist.", "search_for_reactions": "The sorts of reaction were chosen by rule, from the molecule's groups and the face's sites. Each was searched with the potential PET-MAD (PET-MAD-S 1.6, learned from r²SCAN without spin), with D3(BJ) added, from many docked starts at a few sites of each kind and from the lowest poses, by climbing from half-made bonds and by driving them. A second search with a learned potential proposed further paths. DFT followed the likeliest paths of the likeliest sorts, going by their tops and by how firmly their products are held. A product is its own path's, and a lower one may lie at another site. A saddle has a negative curvature in DFT, and was followed down on both sides. No barrier was searched for between the gas, the bound state and a path's own start. A lower path, or another reaction altogether, may exist.", "warnings": "The optimiser's points go through the program's interface for dynamics, which can warn of a trajectory's energy whenever the search jumps to an unrelated structure. A real change of electronic state at a given structure shows against its single point, and is then listed as a doubt.", "states": "All of these are r²SCAN+rVV10's, unless a key names another method. An atom's number is its place in the cell, and a bonded neighbour is any atom within about 1.3 times the sum of the covalent radii, which at a saddle can be a mere contact. Energies count from the surface before the step, with any arriving gas far away. An imaginary wavenumber is from DFT's curvature along a direction that the optimiser's model gave, so its size is a lower limit. A slab's gap and edges are those of the whole thin slab at its k-points, surface states and underside included, so they aren't the material's own. Where a molecule has no bound empty level, its LUMO is a state of its box. The dipole is the whole cell's, and is positive where its positive end is on top. Lists of vibrations hold the other atoms still, and so can give a smaller imaginary one. Positions are those of the molecule and the atoms that hold it, with the vacuum along +z."}, "known_errors": ["This method's transition states missed our check against measurements: r²SCAN+rVV10 put 18 of 19, mostly of small molecules on silicon and metals, lower against the gas than experiments do, and was off by 0.38 eV on average (76% of their mean size, or 3.7 decades in a rate at 250 °C), and rev-vdW-DF2 by 0.30 eV (59%). A second check judged r²SCAN+rVV10's mean errors by pass marks that we fixed beforehand. Its measurements are mostly of small molecules, and its desorptions mostly of weakly bound ones, near 200 K. The 55 free-energy barriers to desorption from metals were 22% off, mostly too high, which passes, but is no better than guessing one value for all (rev-vdW-DF2 was 30% off, mostly too low, and misses). Without Au and Ag r²SCAN+rVV10's error is 32%, which would miss. The 31 on bare oxides and graphite were 18% off, which passes (rev-vdW-DF2 was 29% off, and misses). The 20 prefactors of desorption were 1.5 decades off, mostly too high, which only just passes, but is no better than guessing one value for all. The 16 free-energy barriers to a first reaction on metals were 26% off, mostly too low, which misses (rev-vdW-DF2 was 26% off, mostly too low, and misses). The 14 free-energy barriers to a layer's decomposition on metals were 51% off, mostly too high, which misses, and is no better than guessing one value for all (rev-vdW-DF2 was 50% off, and misses). The worst was four times too high, in a perfect layer that left its fragments no free site, and 3 more layers gave no value. The 10 chances that a precursor reacts at a collision were 4.2 decades off, too high in 8, which misses, and is no better than guessing one value for all (rev-vdW-DF2 was 4.0 decades off, too high in 8, and misses). About half of those references are our estimates from the dose that saturates a face, whereas the calculation is for its best site. The 12 chances that H₂ or CH₄ reacts at a collision with a metal were 1.6 decades off, too high in 12, which passes (rev-vdW-DF2 was 1.0 decades off, too high in 10, and passes). The 43 full layers' densities were 27% off, which misses. On metals the outcome was right for 42 of 43 molecules that react on heating, and 18 of 27 that leave whole, which misses. Another 5 of its slowest cases hadn't ended. No rate was checked for a precursor of Mo, Ru or Hf, on a native oxide, or for any precursor on a layer.", "In r²SCAN+rVV10, 39 bound states moved by 0.02 eV on average (1% of the binding), and by 0.2 eV at most. The tops of 34 fastest reactions moved by 0.11 eV (11% of the barrier): four were lower by 0.1 to 0.5 eV, and three were higher, the worst by 0.8 and 1.2 eV. Once a slower reaction's top fell by 0.5 eV, which made it the fastest. Both searches share their potentials and their rules for sites, so they can miss the same path.", "Outside the rates, energies are electronic ones, extrapolated to no smearing, with no zero-point, thermal or entropy terms and no spin–orbit coupling. They hold for this slab and coverage, and the slab's size wasn't varied for this case.", "The face is one ideal slab, without steps, defects or impurities other than any that its description names, and it carries one such molecule in each cell.", "These are calculated steps on ideal slabs, and no forecast of whether or where a film grows, even where the methods agree. A rule that we built on such steps called 22 of 50 published cases of selective deposition rightly (44%), where always saying “no selectivity” gets 25.", "The Si₃N₄ slab isn't in its lowest form. The values here count from the slab as it was prepared, unless they say otherwise."], "doubts": ["This is one patch of 1.2 nm² of one glass, whose sites differ from each other and from other patches'. Its top has tetrahedra that share an edge, which may be unusually reactive."], "binding": {"reference": "The binding counts from another form of the surface, 0.02 eV below the prepared one in r²SCAN+rVV10, which was met in this search, so that the surface's own rearrangement isn't taken for binding. “The surface alone” below is that form, whose levels and dipole can differ from the prepared one's.", "value": {"quantity": "adsorption energy, which is negative where it binds. With its sign turned it's the barrier to desorption, if none lies in the way of adsorption", "eV": {"r²SCAN+rVV10": -1.46, "HSE06-D3(BJ)": -1.6, "optB88-vdW": -1.72, "rev-vdW-DF2": -1.32, "ωB97M-V": -1.63}, "agreement": "The slab's 5 methods with dispersion agree on the sign, and span 0.40 eV, or 27% of r²SCAN+rVV10's value."}, "relaxed_poses_above_the_lowest_in_r²SCAN+rVV10_eV": "0.00, 0.08, 0.09, 0.11, 0.32, 0.39. These are the relaxations' own energies, before any search for a lower magnetic state.", "held_by": "1 bond between its Y and the face's N", "shortest_distances_Å": {"its Y to the face's N": 2.56}, "its_most_stretched_bond": "Y–C, by 5%", "states": {"the surface alone": {"bonded_neighbours_Å": {"N100": "H102 1.01, H101 1.01, Si64 1.71", "H101": "N100 1.01"}, "bader_charges_e": {"N100": -1.61, "H101": 0.38}, "gap_eV": {"r²SCAN+rVV10": 3.91, "HSE06-D3(BJ)": 4.6}, "band_edges_from_the_vacuum_eV": {"r²SCAN+rVV10": {"highest_filled": -4.76, "lowest_empty": -0.85}, "HSE06-D3(BJ)": {"highest_filled": -5.39, "lowest_empty": -0.78}}, "dipole_e_Å": 0.33}, "the free molecule": {"bonded_neighbours_Å": {"Y106": "15 C at 2.65 to 2.72"}, "bader_charges_e": {"Y106": 1.95}, "homo_lumo_gap_eV": {"r²SCAN+rVV10": 2.8, "HSE06-D3(BJ)": 3.53}}, "the bound molecule": {"bonded_neighbours_Å": {"N100": "H101 1.02, H102 1.02, Si64 1.76, Y106 2.56", "H101": "N100 1.02", "Y106": "N100 2.56, 15 C at 2.65 to 2.84"}, "bader_charges_e": {"N100": -1.61, "H101": 0.38, "Y106": 1.97, "sum over the atoms from the gas": -0.04}, "gap_eV": {"r²SCAN+rVV10": 3.2, "HSE06-D3(BJ)": 3.83}, "dipole_e_Å": -0.12}}, "vibrations": {"method": "r²SCAN+rVV10, harmonic, with imaginary wavenumbers written as negative", "moving_atoms": "C18H23NY", "zero_point_energy_less_the_reactants_eV": 0.06, "wavenumbers_per_cm": [3428, 3329, 3238, 3230, 3225, 3223, 3219, 3215, 3203, 3202, 3188, 3187, 3185, 3164, 3101, 3100, 3094, 3062, 3060, 3036, 3009, 2998, 2986, 1580, 1523, 1520, 1517, 1499, 1497, 1494, 1478, 1477, 1476, 1443, 1438, 1429, 1420, 1408, 1407, 1401, 1399, 1386, 1381, 1379, 1376, 1271, 1267, 1258, 1255, 1253, 1248, 1088, 1083, 1079, 1070, 1069, 1063, 1061, 1055, 1052, 1043, 1041, 1034, 1033, 985, 984, 970, 949, 947, 944, 933, 898, 884, 882, 870, 869, 867, 850, 844, 816, 796, 774, 772, 771, 769, 751, 656, 649, 644, 642, 633, 631, 626, 625, 625, 623, 473, 342, 341, 333, 330, 321, 313, 304, 269, 261, 243, 242, 225, 219, 208, 193, 171, 161, 156, 151, 140, 128, 120, 94, 85, 76, 65, 56, 47, 33, 30, 24, 12]}, "positions_Å": "Si64 7.91 7.49 12.56; N100 6.91 7.42 14.01; H101 6.50 6.49 14.00; H102 6.12 8.06 13.95; Y106 6.67 7.40 16.56; C107 9.30 7.37 17.36; C108 8.60 6.64 18.35; C109 8.50 6.98 19.80; C110 8.12 5.46 17.73; C111 8.50 5.48 16.37; C112 9.23 6.67 16.14; H113 9.79 8.32 17.52; H114 8.87 7.99 20.00; H115 7.47 6.92 20.18; H116 9.10 6.29 20.40; H117 7.56 4.68 18.23; H118 8.27 4.72 15.64; H119 9.64 6.99 15.20; C120 6.38 10.04 15.82; C121 7.56 10.04 16.61; C122 8.92 10.46 16.15; C123 7.18 9.69 17.92; C124 5.78 9.48 17.94; C125 5.28 9.72 16.64; H126 6.32 10.30 14.78; H127 9.34 9.83 15.36; H128 9.64 10.46 16.97; H129 8.90 11.49 15.77; H130 7.84 9.62 18.77; H131 5.19 9.23 18.82; H132 4.26 9.66 16.31; C133 4.80 5.74 17.62; C134 3.98 6.80 17.16; C135 3.07 7.62 18.01; C136 4.03 6.78 15.75; C137 4.81 5.66 15.35; C138 5.28 5.02 16.50; H139 4.94 5.47 18.66; H140 2.07 7.18 18.02; H141 2.96 8.64 17.65; H142 3.41 7.66 19.04; H143 3.51 7.45 15.08; H144 4.96 5.33 14.33; H145 5.91 4.14 16.54"}, "reactions": [{"sort": "exchange of its MeCp with the face's N–H", "equation": "N–H* + Y(MeCp)₃ → N–Y(MeCp)₂* + MeCpH", "reacting_bonds": {"where_the_path's_search_began": "at an NH₂ bonded to one Si, with that group's own hydrogen, from a start that also touches an NH bonded to two Si", "bonds_to_form": ["H102–C120", "Y106–N100"], "bonds_to_break": ["N100–H102"], "pairs_that_the_search_drew_together": ["Y106–N65"], "bonds_free_to_break_or_stay": ["Y106–C120", "Y106–C121", "Y106–C123", "Y106–C124", "Y106–C125"]}, "outcome": "One saddle was found on the path. The product has a lower form, which a learned potential found and DFT relaxed, and the way to it wasn't calculated.", "reference": "Its energies count from another form of the surface, 0.02 eV below the prepared one in r²SCAN+rVV10.", "values": [{"quantity": "barrier, from the bound molecule to the highest saddle", "eV": {"r²SCAN+rVV10": 1.21, "HSE06-D3(BJ)": 1.26, "optB88-vdW": 1.17, "rev-vdW-DF2": 1.16, "ωB97M-V": 1.45}, "agreement": "The slab's 5 methods with dispersion span 0.29 eV, or 24% of r²SCAN+rVV10's value."}, {"quantity": "energy of the highest saddle, from the reactants apart", "eV": {"r²SCAN+rVV10": -0.24, "HSE06-D3(BJ)": -0.33, "optB88-vdW": -0.56, "rev-vdW-DF2": -0.16, "ωB97M-V": -0.18}, "agreement": "The slab's 5 methods with dispersion agree on the sign, and span 0.40 eV, or 167% of r²SCAN+rVV10's value."}, {"quantity": "reaction energy with all the products on the surface, from the reactants apart", "eV": {"r²SCAN+rVV10": -0.77, "HSE06-D3(BJ)": -0.96, "optB88-vdW": -1.15, "rev-vdW-DF2": -0.7, "ωB97M-V": -0.91}, "agreement": "The slab's 5 methods with dispersion agree on the sign, and span 0.45 eV, or 58% of r²SCAN+rVV10's value."}, {"quantity": "reaction energy with the by-product in the gas, from the reactants apart", "eV": {"r²SCAN+rVV10": 0.09, "HSE06-D3(BJ)": -0.16, "optB88-vdW": -0.18, "rev-vdW-DF2": 0.07, "ωB97M-V": -0.02}, "agreement": "The slab's 5 methods with dispersion disagree on the sign, and span 0.27 eV, about a value near zero."}, {"quantity": "the same, with the product in its settled form", "eV": {"r²SCAN+rVV10": -0.02, "HSE06-D3(BJ)": -0.25, "optB88-vdW": -0.3, "rev-vdW-DF2": -0.02, "ωB97M-V": -0.15}, "agreement": "The slab's 5 methods with dispersion agree on the sign, and span 0.28 eV."}, {"quantity": "desorption energy of the by-product, which includes the surface's relaxation afterwards, with no barrier searched for", "eV": {"r²SCAN+rVV10": 0.86, "HSE06-D3(BJ)": 0.8, "optB88-vdW": 0.97, "rev-vdW-DF2": 0.77, "ωB97M-V": 0.89}, "agreement": "The slab's 5 methods with dispersion agree on the sign, and span 0.20 eV, or 23% of r²SCAN+rVV10's value."}], "states": [{"state": "the path's start", "is": "a minimum", "energy_eV": -1.46, "lengths_Å": {"H102–C120": 2.74, "Y106–N100": 2.56, "N100–H102": 1.02, "Y106–N65": 4.73, "Y106–C120": 2.75, "Y106–C121": 2.78, "Y106–C123": 2.71, "Y106–C124": 2.65, "Y106–C125": 2.7}, "bonded_neighbours_Å": {"N65": "H89 1.01, Si64 1.69, Si47 1.72", "N100": "H101 1.02, H102 1.02, Si64 1.76, Y106 2.56", "H102": "N100 1.02", "Y106": "N100 2.56, 15 C at 2.65 to 2.84", "C120": "H126 1.08, C125 1.41, C121 1.42, Y106 2.75", "C121": "C123 1.41, C120 1.42, C122 1.50, Y106 2.78", "C123": "H130 1.08, C121 1.41, C124 1.42, Y106 2.71", "C124": "H131 1.08, C125 1.41, C123 1.42, Y106 2.65", "C125": "H132 1.08, C120 1.41, C124 1.41, Y106 2.70"}, "bader_charges_e": {"N65": -2.04, "N100": -1.61, "H102": 0.42, "Y106": 1.97, "C120": -0.17, "C121": -0.12, "C123": -0.15, "C124": -0.18, "C125": -0.14, "sum over the atoms from the gas": -0.04}, "gap_eV": {"r²SCAN+rVV10": 3.2, "HSE06-D3(BJ)": 3.83}, "dipole_e_Å": -0.12}, {"state": "the saddle", "is": "a saddle", "energy_eV": -0.24, "lengths_Å": {"H102–C120": 1.3, "Y106–N100": 2.36, "N100–H102": 1.52, "Y106–N65": 4.47, "Y106–C120": 2.95, "Y106–C121": 3.21, "Y106–C123": 3.08, "Y106–C124": 2.83, "Y106–C125": 2.8}, "angles_deg": {"N100–H102–C120": 168, "Y106–C120–H102": 53, "H102–N100–Y106": 73, "C120–Y106–N100": 63, "C121–Y106–N100": 78, "C123–Y106–N100": 103, "C124–Y106–N100": 109, "C125–Y106–N100": 83}, "imaginary_wavenumber_per_cm": 843, "bonded_neighbours_Å": {"N65": "H89 1.01, Si64 1.70, Si47 1.72", "N100": "H101 1.02, Si64 1.71, Y106 2.36", "H102": "C120 1.30, Y106 2.41", "Y106": "N100 2.36, H102 2.41, 13 C at 2.62 to 2.95", "C120": "H126 1.09, H102 1.30, C125 1.46, C121 1.46, Y106 2.95", "C121": "C123 1.38, C120 1.46, C122 1.49", "C123": "H130 1.08, C121 1.38, C124 1.44", "C124": "H131 1.08, C125 1.38, C123 1.44, Y106 2.83", "C125": "H132 1.08, C124 1.38, C120 1.46, Y106 2.80"}, "bader_charges_e": {"N65": -2.04, "N100": -1.74, "H102": 0.28, "Y106": 2.0, "C120": -0.21, "C121": -0.06, "C123": -0.09, "C124": -0.15, "C125": -0.13}, "gap_eV": {"r²SCAN+rVV10": 3.07, "HSE06-D3(BJ)": 3.81}, "dipole_e_Å": 0.35}, {"state": "the path's end", "is": "a minimum", "energy_eV": -0.77, "lengths_Å": {"H102–C120": 1.1, "Y106–N100": 2.21, "N100–H102": 2.75, "Y106–N65": 4.34, "Y106–C120": 3.56, "Y106–C121": 4.32, "Y106–C123": 4.14, "Y106–C124": 3.24, "Y106–C125": 2.78}, "bonded_neighbours_Å": {"N65": "H89 1.01, Si64 1.70, Si47 1.71", "N100": "H101 1.02, Si64 1.69, Y106 2.21", "H102": "C120 1.10", "Y106": "N100 2.21, 11 C at 2.61 to 2.78", "C120": "H126 1.10, H102 1.10, C125 1.49, C121 1.49", "C121": "C123 1.35, C122 1.48, C120 1.49", "C123": "H130 1.08, C121 1.35, C124 1.45", "C124": "H131 1.08, C125 1.36, C123 1.45", "C125": "H132 1.09, C124 1.36, C120 1.49, Y106 2.78"}, "bader_charges_e": {"N65": -2.04, "N100": -1.84, "H102": 0.06, "Y106": 1.98, "C120": -0.01, "C121": -0.02, "C123": -0.04, "C124": -0.06, "C125": -0.17}, "gap_eV": {"r²SCAN+rVV10": 2.52, "HSE06-D3(BJ)": 3.52}, "dipole_e_Å": 0.52}, {"state": "the surface after the step", "is": "a minimum", "lengths_Å": {"Y106–N100": 2.22, "Y106–N65": 3.79}, "bonded_neighbours_Å": {"N65": "H89 1.01, Si64 1.70, Si47 1.71", "N100": "H101 1.02, Si64 1.68, Y106 2.22", "Y106": "N100 2.22, 10 C at 2.63 to 2.66"}, "bader_charges_e": {"N65": -2.01, "N100": -1.87, "Y106": 2.01}, "gap_eV": {"r²SCAN+rVV10": 3.39, "HSE06-D3(BJ)": 4.34}, "band_edges_from_the_vacuum_eV": {"r²SCAN+rVV10": {"highest_filled": -4.91, "lowest_empty": -1.52}, "HSE06-D3(BJ)": {"highest_filled": -5.53, "lowest_empty": -1.18}}, "dipole_e_Å": 0.23}, {"state": "the leaving gas", "is": "a molecule of C₆H₈", "lengths_Å": {"H102–C120": 1.1}, "bonded_neighbours_Å": {"H102": "C120 1.10", "C120": "H126 1.10, H102 1.10, C125 1.50, C121 1.50", "C121": "C123 1.35, C122 1.49, C120 1.50", "C123": "H130 1.08, C121 1.35, C124 1.46", "C124": "H131 1.08, C125 1.35, C123 1.46", "C125": "H132 1.08, C124 1.35, C120 1.50"}, "bader_charges_e": {"H102": 0.02, "C120": 0.01, "C121": -0.03, "C123": -0.04, "C124": -0.04, "C125": -0.05}, "homo_lumo_gap_eV": {"r²SCAN+rVV10": 3.97, "HSE06-D3(BJ)": 4.78}}, {"state": "the settled product", "bonded_neighbours_Å": {"N65": "H89 1.01, Si64 1.71, Si47 1.71", "N100": "H101 1.01, Si64 1.68, Y106 2.25", "Y106": "N100 2.25, 10 C at 2.63 to 2.68"}, "bader_charges_e": {"N65": -2.0, "N100": -1.86, "Y106": 2.01}, "gap_eV": {"r²SCAN+rVV10": 3.71, "HSE06-D3(BJ)": 4.55}, "dipole_e_Å": 0.11}], "vibrations_at_its_top": {"method": "r²SCAN+rVV10, harmonic, with imaginary wavenumbers written as negative", "moving_atoms": "C18H23NY", "zero_point_energy_less_the_reactants_eV": -0.1, "wavenumbers_per_cm": [3464, 3236, 3232, 3228, 3218, 3214, 3213, 3199, 3196, 3189, 3189, 3177, 3120, 3100, 3097, 3093, 3059, 3058, 3040, 3005, 2998, 2991, 1559, 1518, 1517, 1499, 1497, 1491, 1480, 1474, 1469, 1466, 1442, 1439, 1431, 1417, 1407, 1405, 1400, 1399, 1384, 1379, 1377, 1367, 1308, 1266, 1258, 1256, 1254, 1247, 1201, 1112, 1091, 1089, 1081, 1067, 1067, 1055, 1051, 1049, 1046, 1038, 1029, 1021, 985, 984, 978, 955, 948, 947, 914, 896, 890, 889, 870, 868, 854, 846, 843, 831, 805, 794, 781, 780, 768, 760, 684, 650, 643, 633, 632, 632, 628, 626, 605, 523, 447, 389, 337, 333, 331, 327, 322, 282, 271, 268, 238, 221, 218, 216, 183, 166, 157, 156, 140, 130, 115, 99, 93, 84, 80, 71, 60, 54, 40, 39, 30, 22, -840]}, "positions_Å": {"the saddle": "Si47 10.03 5.76 11.44; Si64 7.89 7.52 12.63; N65 8.74 6.05 12.54; H89 8.47 5.30 13.15; N100 7.00 7.60 14.09; H101 6.01 7.59 13.87; H102 6.90 8.92 14.84; Y106 6.65 7.07 16.36; C107 9.21 7.13 17.24; C108 8.47 6.57 18.31; C109 8.35 7.11 19.70; C110 7.98 5.32 17.86; C111 8.40 5.12 16.53; C112 9.16 6.25 16.15; H113 9.73 8.08 17.27; H114 8.93 8.02 19.82; H115 7.31 7.35 19.98; H116 8.71 6.39 20.44; H117 7.39 4.63 18.45; H118 8.18 4.27 15.91; H119 9.61 6.40 15.17; C120 6.61 9.93 15.61; C121 7.73 10.08 16.54; C122 9.10 10.49 16.15; C123 7.28 9.73 17.79; C124 5.87 9.42 17.73; C125 5.45 9.59 16.43; H126 6.47 10.62 14.79; H127 9.53 9.85 15.37; H128 9.78 10.47 17.00; H129 9.12 11.51 15.76; H130 7.89 9.68 18.68; H131 5.25 9.15 18.57; H132 4.45 9.50 16.04; C133 4.65 5.60 17.40; C134 3.92 6.69 16.86; C135 3.00 7.58 17.63; C136 4.09 6.67 15.46; C137 4.86 5.53 15.12; C138 5.20 4.86 16.32; H139 4.69 5.33 18.44; H140 1.99 7.14 17.66; H141 2.90 8.57 17.18; H142 3.32 7.71 18.67; H143 3.66 7.37 14.75; H144 5.16 5.25 14.13; H145 5.78 3.96 16.41", "the surface after the step": "Si47 10.03 5.75 11.43; Si64 7.86 7.48 12.62; N65 8.75 6.04 12.52; H89 8.36 5.22 12.98; N100 6.92 7.36 14.02; H101 6.12 7.98 14.04; Y106 6.59 5.86 15.63; C107 8.80 6.86 16.70; C108 7.91 6.67 17.79; C109 7.39 7.76 18.68; C110 7.74 5.28 17.96; C111 8.49 4.61 16.97; C112 9.15 5.59 16.19; H113 9.13 7.81 16.31; H114 7.02 8.62 18.11; H115 6.57 7.40 19.31; H116 8.17 8.13 19.34; H117 7.12 4.81 18.71; H118 8.57 3.54 16.84; H119 9.83 5.42 15.37; C133 4.54 6.19 17.24; C134 4.26 7.03 16.14; C135 4.13 8.52 16.16; C136 4.02 6.19 15.02; C137 4.15 4.84 15.44; C138 4.47 4.84 16.82; H139 4.74 6.53 18.25; H140 3.10 8.82 16.39; H141 4.38 8.97 15.19; H142 4.77 8.97 16.92; H143 3.77 6.53 14.02; H144 4.02 3.97 14.82; H145 4.62 3.97 17.44"}}], "rates": {"about": "Rates are by transition-state theory, from each named method's energies on r²SCAN+rVV10's structures, with a value for each temperature. The spread is the range of the methods' logarithms. rev-vdW-DF2 and optB88-vdW are close kin, so their agreement shows little. Gases are ideal, with their translation, rigid rotation, symmetry number and spin. Calculated vibrations are r²SCAN+rVV10's harmonic ones, of the whole molecule and of the surface's light atoms that it engages. A small imaginary one counts as real, and any under 50 cm⁻¹ is raised to that. Every site is taken to cover 0.2 nm², to match the calculated one, to ignore its neighbours and to trap each molecule that strikes it while it's empty. Desorption follows from that by detailed balance. “At once” marks a constant over kT/h, about 10¹³ s⁻¹, where this theory fails and no spread is given. A reaction's rate is how fast an unreacted site is converted for good, if that were its only reaction. A product can fall back until its by-product leaves, or until a further step uses it up, which is assumed to take a second. Only the time that a site spends unreacted is counted, so a rate can exceed that step's. The rate includes the wait for a molecule, so it can't exceed the collisions, and methods that all reach that limit may still differ on the barrier. Tunnelling, other conformers and a weakly bound molecule's free gliding are left out, so the spread isn't the whole error. These are single steps on an ideal face, and not rates of growth.", "celsius": [150, 250, 350, 450], "gas_pressure_Pa": 10, "log10_collisions_with_a_site_per_second": [4.2, 4.1, 4.1, 4.0], "the_whole_molecule": {"vibrations": "calculated", "entropy_of_adsorption_J_per_mol_K_at_250_C_and_1_bar": -220, "desorption": {"log10_prefactor_per_second_at_250_C": 19.4, "arrhenius_activation_energy_eV_at_250_C": {"r²SCAN+rVV10": 1.35, "rev-vdW-DF2": 1.21, "optB88-vdW": 1.61, "HSE06-D3(BJ)": 1.49, "ωB97M-V": 1.52}, "log10_rate_constant_per_second": {"r²SCAN+rVV10": [3.3, 6.4, 8.5, 10.0], "rev-vdW-DF2": [5.0, 7.7, 9.6, 10.9], "optB88-vdW": [0.2, 3.9, 6.3, 8.1], "HSE06-D3(BJ)": [1.7, 5.1, 7.4, 9.0], "ωB97M-V": [1.3, 4.8, 7.1, 8.8], "spread": [4.8, 3.8, 3.3, 2.8]}}, "log10_share_of_sites_taken_if_it_did_not_react": {"r²SCAN+rVV10": [-0.1, -2.3, -4.4, -5.9], "rev-vdW-DF2": [-0.9, -3.6, -5.5, -6.9], "optB88-vdW": [0.0, -0.2, -2.3, -4.1], "HSE06-D3(BJ)": [0.0, -1.0, -3.3, -5.0], "ωB97M-V": [0.0, -0.7, -3.0, -4.7], "spread": [0.9, 3.4, 3.2, 2.8]}}, "reactions": [{"equation": "N–H* + Y(MeCp)₃ → N–Y(MeCp)₂* + MeCpH", "vibrations": "calculated", "over_its_transition_state_from_the_bound_molecule": {"log10_prefactor_per_second_at_250_C": 13.1, "arrhenius_activation_energy_eV_at_250_C": {"r²SCAN+rVV10": 1.08, "rev-vdW-DF2": 1.03, "optB88-vdW": 1.03, "HSE06-D3(BJ)": 1.13, "ωB97M-V": 1.31}, "log10_rate_constant_per_second": {"r²SCAN+rVV10": [0.2, 2.7, 4.4, 5.6], "rev-vdW-DF2": [0.8, 3.2, 4.8, 5.9], "optB88-vdW": [0.8, 3.1, 4.7, 5.9], "HSE06-D3(BJ)": [-0.4, 2.2, 3.9, 5.2], "ωB97M-V": [-2.6, 0.4, 2.5, 3.9], "spread": [3.4, 2.8, 2.3, 2.0]}}, "log10_reverse_rate_constant_per_second": {"r²SCAN+rVV10": [7.0, 8.0, 8.6, 9.1], "rev-vdW-DF2": [6.8, 7.8, 8.5, 9.0], "optB88-vdW": [6.2, 7.3, 8.1, 8.7], "HSE06-D3(BJ)": [5.8, 7.0, 7.8, 8.4], "ωB97M-V": [4.6, 6.0, 7.0, 7.7], "spread": [2.4, 2.0, 1.6, 1.4]}, "desorption_of_its_by_product": {"log10_prefactor_per_second_at_250_C": 17.2, "arrhenius_activation_energy_eV_at_250_C": {"r²SCAN+rVV10": 0.76, "rev-vdW-DF2": 0.67, "optB88-vdW": 0.87, "HSE06-D3(BJ)": 0.7, "ωB97M-V": 0.79}, "log10_rate_constant_per_second": {"r²SCAN+rVV10": [8.1, 9.9, 11.0, 11.8], "rev-vdW-DF2": [9.1, 10.7, 11.7, 12.4], "optB88-vdW": [6.8, 8.8, 10.1, 11.1], "HSE06-D3(BJ)": [8.8, 10.4, 11.5, 12.2], "ωB97M-V": [7.8, 9.6, 10.8, 11.6], "spread": [2.3, 1.9, 1.6, 1.3]}}, "log10_chance_that_a_colliding_molecule_reacts_before_it_leaves": {"r²SCAN+rVV10": [-3.1, -3.8, -4.1, -4.4], "rev-vdW-DF2": [-4.1, -4.6, -4.8, -5.0], "optB88-vdW": [-0.1, -0.8, -1.6, -2.2], "HSE06-D3(BJ)": [-2.1, -2.9, -3.4, -3.8], "ωB97M-V": [-3.8, -4.3, -4.6, -4.8], "spread": [4.0, 3.8, 3.2, 2.8]}, "log10_rate_per_site_per_second": {"r²SCAN+rVV10": [0.1, 0.4, -0.1, -0.4], "rev-vdW-DF2": [0.0, -0.5, -0.8, -1.0], "optB88-vdW": [0.7, 2.9, 2.4, 1.8], "HSE06-D3(BJ)": [-0.4, 1.2, 0.6, 0.2], "ωB97M-V": [-2.6, -0.3, -0.6, -0.8], "spread": [3.3, 3.4, 3.2, 2.8]}}]}, "run_times": ["placing of the adsorbate's starts, by geometry alone: 13 s on 4 vCPUs (AMD EPYC).", "relaxations with a learned potential, and not DFT, 2 runs (145 atoms): 2 to 61 s each on one shared H100.", "anneals by molecular dynamics, and relaxations with a learned potential, and not DFT, 2 runs (131 to 145 atoms): 38 to 61 s each on one shared H100.", "search for poses with the learned potential PET-MAD-S 1.6.0 and D3 (145 atoms): 3,410 s on 16 vCPUs (AMD EPYC).", "r²SCAN+rVV10 relaxation, with the learned potential PET-MAD choosing the steps, 11 runs (105 to 145 atoms): 31 to 182 s each on 16 vCPUs (AMD EPYC, Intel Xeon).", "r²SCAN+rVV10 single point, with a search for lower electronic states, 9 runs (105 to 145 atoms): 36 to 252 s each on 16 vCPUs (AMD EPYC, Intel Xeon).", "r²SCAN+rVV10 relaxation of a molecule in the DFT code, with the learned potential PET-MAD choosing the steps (40 atoms): 78 s on 16 vCPUs (Intel Xeon).", "r²SCAN+rVV10 single point of a molecule in the DFT code, with a search for lower electronic states (40 atoms): 45 s on 16 vCPUs (AMD EPYC).", "search for the step's paths with the learned potential PET-MAD and D3(BJ) (145 atoms): 12,095 s on 16 vCPUs (AMD EPYC).", "first guesses at the step's saddles with the learned potential PET-MAD and D3(BJ) (145 atoms): 1,006 s on 16 vCPUs (AMD EPYC).", "searches for saddles and their ends with a learned potential, and not DFT, 3 runs (145 atoms): 48 to 314 s each on one shared H100.", "turning groups about their bonds, with no energies: 4 s on 4 vCPUs (AMD EPYC).", "checks of the proposed structures with the learned potential PET-MAD and D3(BJ) (145 atoms): 641 s on 8 vCPUs (AMD EPYC).", "r²SCAN+rVV10 search for saddles and their ends in the DFT code, with the learned potential PET-MAD choosing the steps (145 atoms): 1,194 s on 32 vCPUs (Intel Xeon).", "r²SCAN+rVV10 relaxation of a molecule in the DFT code, with the learned potential PET-MAD choosing the steps (14 atoms): 112 s on 8 vCPUs (Intel Xeon).", "r²SCAN+rVV10 single point of a molecule in the DFT code, with a search for lower electronic states (14 atoms): 134 s on 8 vCPUs (Intel Xeon).", "rev-vdW-DF2 single point, with a search for lower electronic states, 2 runs (105 to 131 atoms): 40 to 65 s each on 16 vCPUs (AMD EPYC).", "optB88-vdW single point, with a search for lower electronic states, 2 runs (105 to 131 atoms): 41 to 47 s each on 16 vCPUs (AMD EPYC).", "HSE06-D3(BJ) single point, with a search for lower electronic states, 2 runs (105 to 131 atoms): 205 to 234 s each on 16 vCPUs (AMD EPYC, Intel Xeon).", "ωB97M-V single point, with a search for lower electronic states, 2 runs (105 to 131 atoms): 956 to 1,212 s each on 16 vCPUs (Intel Xeon).", "rev-vdW-DF2 single point of a molecule in the DFT code, with a search for lower electronic states (40 atoms): 52 s on 16 vCPUs (Intel Xeon).", "optB88-vdW single point of a molecule in the DFT code, with a search for lower electronic states (40 atoms): 40 s on 16 vCPUs (Intel Xeon).", "HSE06-D3(BJ) single point of a molecule in the DFT code, with a search for lower electronic states (40 atoms): 83 s on 16 vCPUs (Intel Xeon).", "ωB97M-V single point of a molecule in the DFT code, with a search for lower electronic states (40 atoms): 511 s on 16 vCPUs (Intel Xeon).", "rev-vdW-DF2 single point of a molecule in the DFT code, with a search for lower electronic states (14 atoms): 47 s on 8 vCPUs (Intel Xeon).", "optB88-vdW single point of a molecule in the DFT code, with a search for lower electronic states (14 atoms): 45 s on 8 vCPUs (Intel Xeon).", "HSE06-D3(BJ) single point of a molecule in the DFT code, with a search for lower electronic states (14 atoms): 46 s on 8 vCPUs (Intel Xeon).", "ωB97M-V single point of a molecule in the DFT code, with a search for lower electronic states (14 atoms): 111 s on 8 vCPUs (Intel Xeon).", "rev-vdW-DF2 single points on 4 structures in the DFT code, with a search for lower electronic states (145 atoms): 252 s on 16 vCPUs (Intel Xeon).", "optB88-vdW single points on 4 structures in the DFT code, with a search for lower electronic states (145 atoms): 330 s on 16 vCPUs (Intel Xeon).", "HSE06-D3(BJ) single points on 4 structures in the DFT code, with a search for lower electronic states (145 atoms): 880 s on 16 vCPUs (AMD EPYC).", "ωB97M-V single points on 4 structures in the DFT code, with a search for lower electronic states (145 atoms): 4,649 s on 16 vCPUs (Intel Xeon).", "r²SCAN+rVV10 force constants by finite differences in the DFT code, 17 runs (40 to 145 atoms): 237 to 3,927 s each on 16 vCPUs (AMD EPYC, Intel Xeon).", "r²SCAN+rVV10 force constants by finite differences in the DFT code (14 atoms): 502 s on 8 vCPUs (AMD EPYC)."]}